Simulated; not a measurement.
{"formula": "Sr4Bi2O", "space_group": "I4mm", "property": "refractive index and optical absorption", "method": {"name": "r²SCAN+rVV10 by independent particles, moved to HSE06's gap, without excitons, local fields, phonons or spin–orbit coupling", "program": "dft", "known_error": "In our tests on 54 crystals with direct gaps over 1.2 eV, it missed the refractive index measured below the gap by 3% on average, while Abbe numbers were about a quarter too high, and absorption near the edge was often only half the measured."}, "notes": ["If p, d or f levels of Bi form a band edge, spin–orbit coupling mixes them, which can shrink the spread between polarisations.", "The onsets share the error of HSE06's gap. In our tests on 56 compounds of Tl, Pb or Bi, HSE06 without spin–orbit coupling missed the measured gap by 0.5 eV on average, and was usually too wide.", "Coordinates of k are in the reciprocal axes of the conventional cell.", "The remaining notes are on the crystal's structure and ground state.", "Without spin–orbit coupling, the gap in r²SCAN+rVV10 of a compound of Pb, Bi or Po can be far wider than the real one, as it is in PbTe and Bi₂Te₃.", "With spin–orbit coupling a gap in r²SCAN+rVV10 is usually too narrow, so it needn't be nearer the real one than the gap without."], "caution": "Some of these results are doubtful; see the notes after them.", "structure": {"cell": {"a": 4.995, "c": 17.521}, "sites": [["Sr", "2a", 0, 0, 0], ["Sr", "2a", 0, 0, 0.3353], ["Sr", "4b", 0, 0.5, 0.1631], ["Bi", "2a", 0, 0, 0.5253], ["Bi", "2a", 0, 0, 0.8028], ["O", "2a", 0, 0, 0.1549]], "relaxed_in": "r²SCAN+rVV10", "starting_structure": "a calculated one from the Materials Project"}, "values": {"refractive_index_at_long_wavelengths": 2.84, "electronic_permittivity": 8.08, "refractive_index_at_589_nm": 3.49, "refractive_index_at_589_nm_by_polarisation": {"across c": 3.53, "along c": 3.44}, "birefringence_at_long_wavelengths": 0.091, "birefringence_at_589_nm": 0.089, "abbe_number": null, "onset_of_direct_absorption_at_1_per_μm_eV": 1.61, "onset_above_band_gap_eV": 0.18, "onset_of_direct_absorption_at_10_per_μm_eV": 2.08, "direct_absorption_at_589_nm_per_μm": 11, "efficiency_of_an_ideal_solar_cell_0.5_μm_thick_by_direct_absorption_percent": 25.9}, "ground_state": {"method": "r²SCAN+rVV10", "program": "dft", "energy_above_hull_meV_per_atom": 0, "magnetic_order": "none"}, "notes_on_the_results": {"notes": ["Every transition is moved up by 0.22 eV, which makes the least direct gap 1.60 eV, as in HSE06. The band gap in HSE06 is 1.43 eV, and without phonons nothing is absorbed between the two.", "The transition across r²SCAN+rVV10's least direct gap, at the zone-boundary point k = (0, 0, 1), is allowed: its Kane energy 2|p|²/m is 4.55 eV, as a mean over polarisations (6.8 across c and 0.00 along c). That is summed over the 2 transitions within about 0.03 eV of the lowest.", "Some polarisation reaches 1 per μm at 1.60 eV, and at 2.05 eV all of them do, a spread of 0.45 eV. By axis, it is first reached at 1.60 eV across c and 2.05 eV along c.", "Up to 9 eV, the mean ε₂, smoothed, has peaks of 13 at 3.3 eV and 9.7 at 4.4 eV.", "Light of 589 nm lies above the direct gap, so the index there is the real part of a complex one, which we haven't tested and which can change fast with the wavelength. The mean index rises by 0.1301 from 656 to 486 nm, for an Abbe number of 19.1, which doesn't count, since the crystal absorbs at or near those wavelengths.", "Sunlight (AM1.5G) offers 31.5 mA/cm² above the band gap of 1.43 eV, of which a film 500 nm thick on a mirror, with no reflection at its front, absorbs 24.9 by direct transitions. With only the radiative loss of a perfect absorber with that gap, a film's efficiency would be 25.9%.", "Spin–orbit coupling, which is left out, narrows the least direct gap by 0.55 eV, and may move the onsets by as much. A solar cell's efficiency could be far from this one."]}, "run_times": {"this_property": ["HSE06 single point (7 atoms, 64 k-points): 9 s on 16 vCPUs (AMD EPYC).", "r²SCAN+rVV10 single point with independent-particle optics, 2 runs (7 atoms, 72 k-points): 19 s (1 k-point for the optics, 32 empty bands) and 75 s (59 empty bands) on 4 vCPUs (AMD EPYC).", "Together these used 8.7 vCPU-minutes."]}}